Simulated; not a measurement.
{"material": "amorphous SiO₂/largely crystalline HfO₂ with an oxide layer of 75% Gd and 25% In", "family": "dipole layers between amorphous silica and largely crystalline hafnia", "design": {"dopant": "Gd", "codopant": "In", "share": 25}, "added_cations_1e14_per_cm2": {"Gd": 5.44, "In": 1.81}, "method": "Learned potentials made this structure. NEP89 quenched the two films, and PET-MAD relaxed them, and then, with every mass set to 25 u, melted the middle of the stack at 5000 K, held it at 3200 K for 4.5 ps, cooled it to 1400 K in 9 ps and then to 100 K, and relaxed it. r²SCAN in VASP at 420 eV (PAW, Γ point, dipole correction) then relaxed it for up to 12 steps, towards 0.12 eV/Å. Atoms tagged 0 stayed where the potentials put them, and those tagged 2 moved as one body. A threshold shift is the vacuum step of a blank, which is the same stack with a layer of HfO₂, less this stack's. The learned potential is poor for open 4f shells, so it melted Y in place of Gd, and only the DFT relaxation tells the two apart. There Gd is trivalent, with its 4f electrons held in the core, so their levels are left out of the gap. Our DFT code has no PAW file of Eu, Gd or Yb with 4f in the core, so VASP calculated these cells. The undoped ones are our DFT code's.", "check_against_measurements": "This method missed its check: for six elements, differences between mean shifts were 0.32 V off, where 0.25 was allowed and predicting no change gives 0.44. That supports a large change's direction, and not its size. The other quantities are unchecked. Measured with Gd alone, in other stacks: about −0.35 V from a cap of unknown dose, though +0.11 V without the gate's silicon overlayer (Caraveo-Frescas et al., Applied Physics Letters, 2012). No measured shift was compared for In.", "limits": "There is no silicon channel, gate metal or fixed charge, and the layer was put at the interface by hand. The potentials have no explicit long-range electrostatics. PET-MAD's energies favour large dipoles more than r²SCAN's do, so it probably exaggerates differences between layers. The slab's free faces can set its gap. The melt's height is fixed by an assumed volume for each oxide, which the added thickness mostly repeats.", "note": "This is one small glass. Its step scatters from glass to glass by 0.6 to 1.2 V, depending on the layer, so only the mean of many is a prediction. A state's shares are of its weight inside VASP's PAW spheres, and another division would give other shares.", "zero_of_the_shifts": "The blank only adds HfO₂ to HfO₂, which should shift nothing, yet its vacuum step lies 0.26 ± 0.05 V from that of the stack with no layer, for an unknown cause. So the zero of these shifts is unsure by about that much, and those from the blank were mostly more negative than the measured ones.", "threshold_shift_of_all_cells_V": {"mean": -0.324, "standard_error": 0.075, "cells": 127, "mean_from_the_stack_with_no_layer": -0.064}, "r2SCAN": {"vacuum_step_hafnia_less_silica_eV": -1.338, "slab_gap_eV": 4.006, "highest_filled_state_shares": {"O": 0.91, "Si": 0.0, "Hf": 0.05, "Gd": 0.04, "In": 0.0}, "lowest_empty_state_shares": {"O": 0.35, "Si": 0.03, "Hf": 0.14, "Gd": 0.1, "In": 0.38}, "threshold_shift_V": 0.312, "largest_force_left_eV_per_angstrom": 0.433, "dopants": {"Gd": {"effective_coordination_number": 5.34, "oxygen_bond_angstrom": 2.297, "share_of_its_oxygens_on_Si": 0.45, "share_of_its_oxygens_on_Hf": 0.59}, "In": {"effective_coordination_number": 5.23, "oxygen_bond_angstrom": 2.191, "share_of_its_oxygens_on_Si": 0.64, "share_of_its_oxygens_on_Hf": 0.36}}, "Si_O_Si_bridges": 40, "oxygens_on_one_Si": 16, "O_O_bonds": 0}, "structure_from_the_learned_potentials": {"cell_angstrom": [10.5, 10.5, 28.0], "elements": "O Si O Si O O O O O O Si O Si O O O O Si O Si O O O Si O O Si O O O O Si Si Si O O Si O Si O O O O O O O Si Si Si O Si O Si Si O Si O O O O Si O Si Si O O O O O O Si O O Hf O O O O O O O Hf O O Hf O O Hf Hf Hf Hf O O O O O Hf O O O O O Hf O Hf Hf Hf O Hf O Hf Hf O O O Hf O Hf Hf O O O O Hf O O O O O O Hf O O Hf O O Hf O O Hf Hf O O O Gd O O O Gd O O O O Gd Gd Gd O O O In In O Gd O", "tags": "10001100010110110101101110011001111100011100111000100111100001000000010011211212221112221112221121211221212112211211211221221222211222112112221111111111111111111111", "positions_angstrom": [[1.138, 3.653, 9.639], [8.499, 0.38, 6.359], [6.005, 5.307, 7.951], [9.253, 5.872, 6.894], [2.87, 2.184, 16.584], [6.713, 3.561, 10.053], [2.183, 1.842, 8.14], [8.112, 10.235, 7.802], [0.698, 2.908, 6.219], [6.275, 9.449, 9.77], [9.8, 2.844, 7.066], [8.129, 6.48, 10.642], [1.004, 2.084, 9.233], [5.594, 0.103, 7.333], [2.372, 4.92, 11.543], [8.558, 2.279, 11.266], [1.512, 9.627, 7.808], [6.12, 9.95, 11.346], [10.091, 1.973, 8.403], [9.43, 6.978, 9.756], [4.413, 4.447, 9.766], [7.318, 10.379, 5.347], [7.053, 1.292, 9.192], [4.006, 5.198, 11.156], [4.645, 9.362, 11.696], [7.854, 5.862, 6.062], [1.434, 7.113, 6.045], [9.09, 2.544, 13.808], [2.835, 8.625, 9.735], [1.994, 0.681, 5.779], [9.397, 4.352, 7.433], [2.901, 6.957, 15.418], [9.066, 3.312, 12.422], [0.891, 4.672, 10.832], [4.016, 5.796, 15.222], [6.802, 6.774, 13.114], [5.011, 2.874, 6.144], [5.503, 6.865, 5.844], [4.252, 7.87, 5.852], [7.304, 9.449, 12.288], [2.201, 8.643, 12.089], [1.038, 1.119, 10.48], [9.069, 6.907, 8.157], [4.816, 9.271, 5.136], [9.807, 8.476, 10.078], [4.096, 6.825, 11.075], [3.044, 1.223, 15.22], [2.5, 8.381, 8.2], [2.096, 2.129, 6.535], [8.59, 2.023, 6.337], [3.514, 8.324, 11.189], [5.71, 4.23, 5.563], [5.738, 3.947, 8.827], [8.052, 6.2, 12.234], [6.148, 1.123, 11.518], [7.116, 2.07, 10.561], [0.174, 5.99, 10.244], [1.685, 7.072, 7.664], [0.053, 6.23, 5.926], [9.991, 10.393, 6.053], [1.025, 9.971, 6.278], [4.699, 4.704, 12.524], [6.66, 10.376, 8.514], [6.28, 5.552, 6.35], [3.852, 8.416, 7.318], [5.303, 1.534, 5.262], [3.381, 3.003, 6.11], [5.571, 2.79, 7.689], [1.128, 8.597, 5.45], [0.015, 3.999, 12.045], [5.718, 0.02, 5.709], [2.946, 6.941, 5.359], [1.26, 2.32, 18.651], [8.27, 9.213, 16.901], [6.457, 9.064, 21.044], [6.276, 5.152, 17.25], [1.148, 5.061, 19.146], [6.455, 3.817, 21.046], [10.304, 9.762, 13.342], [8.208, 3.491, 22.857], [8.207, 8.742, 22.857], [4.705, 4.931, 21.339], [1.361, 7.636, 19.166], [1.118, 10.399, 19.246], [9.884, 1.341, 18.679], [9.956, 9.065, 21.041], [1.214, 1.048, 22.804], [8.206, 10.18, 21.331], [1.141, 3.804, 17.236], [3.043, 1.096, 18.66], [8.177, 4.075, 17.303], [9.959, 1.09, 20.85], [4.708, 1.048, 22.804], [2.954, 3.818, 21.046], [9.445, 8.044, 15.495], [10.111, 10.483, 17.081], [4.708, 10.179, 21.332], [4.813, 10.494, 19.196], [1.204, 3.489, 22.864], [2.904, 9.987, 17.465], [6.828, 8.549, 15.372], [6.456, 6.341, 20.854], [2.956, 7.595, 22.436], [8.201, 5.446, 19.047], [2.956, 2.342, 22.431], [4.762, 3.806, 17.089], [9.957, 2.344, 22.432], [2.834, 2.097, 13.892], [1.11, 9.055, 17.761], [1.202, 8.742, 22.858], [1.206, 4.929, 21.339], [10.097, 6.437, 18.833], [6.984, 8.094, 17.954], [2.959, 1.095, 20.844], [8.245, 10.498, 19.1], [2.926, 6.306, 18.714], [4.702, 3.489, 22.86], [6.222, 6.495, 18.754], [8.202, 8.672, 13.936], [9.96, 3.814, 21.045], [8.199, 1.052, 22.801], [2.974, 4.698, 17.397], [1.212, 6.301, 22.808], [1.205, 10.181, 21.331], [9.689, 8.157, 18.026], [2.961, 6.345, 20.852], [2.955, 9.069, 21.049], [9.956, 6.34, 20.854], [8.208, 6.3, 22.81], [4.514, 0.522, 15.315], [6.539, 1.29, 18.707], [6.455, 1.091, 20.845], [4.708, 8.738, 22.857], [6.457, 7.592, 22.436], [1.744, 0.19, 15.174], [6.698, 2.645, 16.94], [9.957, 7.597, 22.433], [4.651, 5.162, 19.276], [4.476, 7.47, 18.186], [6.454, 2.343, 22.429], [8.208, 4.93, 21.337], [4.707, 6.298, 22.814], [9.818, 2.632, 16.877], [8.043, 4.863, 15.369], [0.433, 9.763, 11.211], [1.658, 6.781, 14.333], [3.529, 8.404, 15.07], [5.125, 3.471, 15.057], [10.044, 5.914, 14.969], [4.681, 2.409, 18.527], [8.294, 0.058, 15.006], [1.122, 4.221, 15.246], [8.243, 2.597, 18.913], [10.174, 1.119, 15.021], [4.964, 9.136, 16.768], [6.486, 1.411, 15.163], [9.281, 6.928, 13.036], [10.033, 5.239, 17.169], [6.616, 0.136, 17.037], [1.627, 8.93, 14.05], [6.121, 5.226, 14.352], [8.021, 4.576, 12.498], [2.934, 4.18, 13.904], [2.092, 7.166, 16.85]]}, "structure_after_r2SCAN": {"cell_angstrom": [10.5, 10.5, 28.0], "elements": "O Si O Si O O O O O O Si O Si O O O O Si O Si O O O Si O O Si O O O O Si Si Si O O Si O Si O O O O O O O Si Si Si O Si O Si Si O Si O O O O Si O Si Si O O O O O O Si O O Hf O O O O O O O Hf O O Hf O O Hf Hf Hf Hf O O O O O Hf O O O O O Hf O Hf Hf Hf O Hf O Hf Hf O O O Hf O Hf Hf O O O O Hf O O O O O O Hf O O Hf O O Hf O O Hf Hf O O O Gd O O O Gd O O O O Gd Gd Gd O O O In In O Gd O", "tags": "10001100010110110101101110011001111100011100111000100111100001000000010011211212221112221112221121211221212112211211211221221222211222112112221111111111111111111111", "positions_angstrom": [[1.089, 3.714, 9.544], [8.499, 0.38, 6.359], [6.005, 5.307, 7.951], [9.253, 5.872, 6.894], [2.708, 1.735, 16.53], [6.698, 3.542, 10.067], [2.183, 1.842, 8.14], [8.112, 10.235, 7.802], [0.698, 2.908, 6.219], [6.331, 9.421, 9.767], [9.8, 2.844, 7.066], [8.088, 6.35, 10.6], [1.004, 2.125, 9.224], [5.594, 0.103, 7.333], [2.359, 4.859, 11.478], [8.599, 2.19, 11.146], [1.512, 9.627, 7.808], [6.128, 9.863, 11.348], [10.091, 1.973, 8.403], [9.373, 6.963, 9.771], [4.385, 4.398, 9.707], [7.318, 10.379, 5.347], [6.987, 1.299, 9.167], [3.985, 5.097, 11.127], [4.627, 9.306, 11.627], [7.854, 5.862, 6.062], [1.434, 7.113, 6.045], [9.204, 2.381, 13.674], [2.767, 8.592, 9.766], [1.994, 0.681, 5.779], [9.397, 4.352, 7.433], [2.968, 6.642, 15.267], [9.123, 3.184, 12.319], [0.879, 4.693, 10.781], [4.114, 5.505, 15.152], [6.625, 6.463, 12.972], [5.011, 2.874, 6.144], [5.503, 6.865, 5.844], [4.252, 7.87, 5.852], [7.23, 9.289, 12.349], [2.224, 8.452, 12.136], [1.053, 1.188, 10.486], [9.069, 6.907, 8.157], [4.816, 9.271, 5.136], [9.665, 8.476, 10.141], [4.106, 6.725, 11.033], [2.955, 0.8, 15.157], [2.5, 8.381, 8.2], [2.096, 2.129, 6.535], [8.59, 2.023, 6.337], [3.518, 8.21, 11.206], [5.71, 4.23, 5.563], [5.738, 3.947, 8.827], [7.949, 6.018, 12.182], [6.212, 1.041, 11.541], [7.109, 2.036, 10.545], [0.17, 6.036, 10.246], [1.685, 7.072, 7.664], [0.053, 6.23, 5.926], [9.991, 10.393, 6.053], [1.025, 9.971, 6.278], [4.661, 4.476, 12.446], [6.66, 10.376, 8.514], [6.28, 5.552, 6.35], [3.852, 8.416, 7.318], [5.303, 1.534, 5.262], [3.381, 3.003, 6.11], [5.571, 2.79, 7.689], [1.128, 8.597, 5.45], [0.027, 3.973, 11.989], [5.718, 0.02, 5.709], [2.946, 6.941, 5.359], [1.236, 1.978, 18.595], [8.296, 8.954, 16.824], [6.46, 8.704, 20.871], [6.321, 4.859, 17.107], [1.161, 4.71, 18.999], [6.457, 3.457, 20.872], [10.269, 9.637, 13.096], [8.21, 3.131, 22.683], [8.21, 8.383, 22.684], [4.708, 4.572, 21.166], [1.343, 7.279, 18.953], [1.104, 10.014, 19.074], [9.883, 1.001, 18.565], [9.958, 8.706, 20.867], [1.216, 0.689, 22.631], [8.208, 9.82, 21.158], [1.149, 3.435, 17.161], [3.004, 0.708, 18.517], [8.193, 3.741, 17.208], [9.962, 0.731, 20.676], [4.71, 0.689, 22.63], [2.956, 3.458, 20.873], [10.015, 7.98, 15.266], [10.101, 10.195, 16.988], [4.71, 9.819, 21.158], [4.829, 10.12, 19.025], [1.207, 3.129, 22.691], [2.906, 9.579, 17.378], [7.247, 8.137, 15.28], [6.459, 5.982, 20.681], [2.958, 7.235, 22.262], [8.214, 5.086, 18.913], [2.958, 1.982, 22.258], [4.809, 3.514, 17.06], [9.959, 1.985, 22.259], [2.678, 1.713, 13.859], [1.071, 8.704, 17.522], [1.204, 8.382, 22.685], [1.209, 4.57, 21.165], [10.114, 6.101, 18.673], [6.974, 7.802, 17.853], [2.961, 0.735, 20.67], [8.233, 10.141, 18.942], [2.917, 5.955, 18.535], [4.705, 3.129, 22.686], [6.244, 6.184, 18.61], [8.486, 8.621, 13.777], [9.962, 3.454, 20.872], [8.202, 0.692, 22.628], [2.973, 4.328, 17.23], [1.215, 5.942, 22.634], [1.208, 9.822, 21.157], [9.657, 7.782, 17.833], [2.963, 5.985, 20.678], [2.957, 8.71, 20.876], [9.958, 5.981, 20.681], [8.211, 5.941, 22.636], [4.474, 0.216, 15.264], [6.522, 0.947, 18.56], [6.457, 0.732, 20.672], [4.71, 8.379, 22.684], [6.46, 7.233, 22.263], [1.702, -0.277, 15.145], [6.68, 2.337, 16.847], [9.959, 7.237, 22.26], [4.669, 4.766, 19.08], [4.485, 7.106, 18.108], [6.457, 1.984, 22.256], [8.211, 4.571, 21.163], [4.709, 5.939, 22.64], [9.817, 2.322, 16.815], [8.05, 4.49, 15.272], [0.628, 9.675, 11.049], [1.762, 6.31, 14.176], [3.542, 8.1, 14.951], [5.068, 3.15, 14.997], [10.072, 5.52, 14.831], [4.65, 2.022, 18.386], [8.367, -0.101, 14.908], [1.074, 3.8, 15.161], [8.22, 2.24, 18.798], [10.274, 0.961, 14.911], [4.959, 8.802, 16.703], [6.438, 1.138, 14.988], [9.187, 6.74, 12.995], [10.041, 4.897, 17.038], [6.633, -0.18, 16.874], [1.361, 8.482, 14.027], [6.105, 4.961, 14.304], [8.034, 4.394, 12.438], [2.939, 3.84, 13.856], [2.125, 6.807, 16.692]]}, "run_times": ["melt and quench of 2 cells with the learned potential PET-MAD, 64 runs (164 atoms): 2,525 to 8,018 s each on 4 vCPUs (AMD EPYC, Intel Xeon).", "r²SCAN relaxation in VASP, 128 runs (164 atoms): 1,011 to 12,956 s each on 16 vCPUs (AMD EPYC, Intel Xeon).", "HSE06 single point in VASP, 4 runs (164 atoms): 1,352 to 2,880 s each on 16 vCPUs (AMD EPYC)."]}